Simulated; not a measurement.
{"formula": "Ba2TaN3", "space_group": "C2/c", "property": "large polarons", "method": {"name": "r²SCAN, by Fröhlich's model and Feynman's solution of it, from the band masses, the Born charges and the vibrations at Γ", "program": "dft", "known_error": "In our tests on six simple semiconductors and halides, the electrons' coupling lay within 20% of the value that follows from measurements in five (listed by Devreese, arXiv:cond-mat/0004497) and was half of it in CuCl (whose measured phonon we took from memory), and holes, edges of d or f bands and compounds of Pb, Bi or Po weren't tested."}, "notes": ["Spin–orbit coupling is left out. Where an edge is made of the levels of Ta, other than s levels, it can change that carrier's mass severalfold, and the other values change with the mass.", "Masses are in electron masses, at the polar phonons' energy from each band edge, and α is the Fröhlich coupling. The model leaves out short-range forces, which can trap a carrier whatever its α.", "Here k is in the reciprocal vectors of the cell that is given.", "The remaining notes are on the crystal's structure and ground state.", "One of its competing phases is an azide, and r²SCAN makes azides too stable beside N₂. So an azide can seem stable though the real one would release energy by giving off N₂.", "The gap in r²SCAN is typically 20 to 30% too narrow, by our tests."], "structure": {"cell": {"a": 6.171, "b": 11.853, "c": 13.303, "beta": 91.19}, "sites": [["Ba", "8f", 0.2435, 0.1141, 0.4238], ["Ba", "8f", 0.2495, 0.1977, 0.859], ["Ta", "8f", 0.2403, 0.4972, 0.3336], ["N", "4e", 0, 0.0072, 0.25], ["N", "4e", 0, 0.5599, 0.25], ["N", "8f", 0.1911, 0.3428, 0.3713], ["N", "8f", 0.2255, 0.0903, 0.0503]], "relaxed_in": "r²SCAN", "starting_structure": "a calculated one from the Materials Project"}, "values": {"electron_frohlich_coupling": 2.26, "electron_polaron_binding_meV": 89, "electron_polaron_mass_m_e": 1.4, "hole_frohlich_coupling": null, "hole_polaron_binding_meV": null, "hole_polaron_mass_m_e": null, "mean_longitudinal_polar_phonon_meV": 38}, "ground_state": {"method": "r²SCAN", "program": "dft", "energy_above_hull_meV_per_atom": 0, "magnetic_order": "none"}, "notes_on_the_results": {"notes": ["ε∞ is 5.68 and ε₀ is 18.6, and 1/ε∞ − 1/ε₀, as a mean over directions, is 0.122. The longitudinal polar modes that screen most lie between 16 and 99 meV. One mean stands for them only roughly.", "Electrons, at a point near k = (0, 0.77, 0): the conductivity mass is 0.86, and α uses ⟨√m⟩² = 0.83. Summed over the polar modes, α is 2.26, and with a mean phonon of 38 meV the length √(ħ/2mω) is 10.9 Å. The polaron is bound by 89.1 meV, and its mass is 1.4.", "Holes, at a point near k = (0.08, 1, 0.03): the conductivity mass is 2.2, and α uses ⟨√m⟩² = 2.2. Summed over the polar modes, α is 3.70, and with a mean phonon of 38 meV the length √(ħ/2mω) is 6.6 Å. The polaron is bound by 150 meV, and its mass is 5.6. With the band's anisotropy, the coupling adds to the polaron's mass, to first order, as α = 4.21 would in a round band. By direction and band, the masses run from about 1.1 to 5.6 or more, so one mass stands for them only roughly. The band is no ellipsoid, and by a rough estimate its warping could change the polaron's mass by a tenth to a fifth. None of these numbers for the holes counts as a value, since in r²SCAN another valley at a point near k = (0.17, 0.01, −0.25), or a flat stretch of the band, lies within 0.05 eV of their edge, and the model leaves that out.", "Each band within 0.12 eV of an edge is calculated out to 0.4 Å⁻¹ from it, and interpolated smoothly between the calculated directions. The conductivity mass is from the carriers' mean squared speed in those bands, by Boltzmann's weights. Their kT is set to two fifths of the phonons' energy, so that a parabolic band's current would be carried at that energy.", "For the coupling and the range of masses, a band is taken as a parabola in each direction, which understates α and the polaron's mass where it flattens further out. Where it doesn't reach the phonons' energy, the parabola is fitted where it comes nearest to that, and is rough. In the coupling, a split-off band counts by its Boltzmann factor at 300 K, or is left out if it's over 0.04 eV away and flat in some direction. A polaron's mass is the conductivity mass times the factor that Feynman's whole solution gives for the ellipsoid that best fits its band."]}, "run_times": {"this_property": ["r²SCAN DFPT Γ-point phonons, permittivity and Born charges with their ground state (24 atoms, 30 k-points, further k-points of its own for the field's response): 85 s on 16 vCPUs (AMD EPYC).", "r²SCAN single point with band energies, 4 runs (24 atoms, 24 k-points): from 11 s (bands at 30 k-points) to 36 s (bands at 197 k-points) on 16 vCPUs (AMD EPYC), summing to 88 s.", "r²SCAN single point with band energies, 3 runs (24 atoms, 24 k-points): from 17 s (bands at 1 k-point) to 72 s (bands at 30 k-points) on 4 vCPUs, summing to 2.0 min.", "Together these used 54 vCPU-minutes."]}}